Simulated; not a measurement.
{"formula": "K2Hg(CN)4", "space_group": "Fd-3m", "property": "relaxed structure and ground state", "method": {"name": "PBE", "program": "dft", "in_general": "The crystal is relaxed with density functional theory in a plane-wave PAW code, using PBE, a GGA functional, with spin. DFT starts from a learned potential's guess (PET-MAD or PET-OMat) where that lies near the starting structure, and from the starting structure too where the guess goes far. A few collinear magnetic orders are tried wherever a moment survives, and the relaxation keeps the starting symmetry unless such an order lowers it. All this is at 0 K, for perfectly ordered crystals, without zero-point energy, spin–orbit coupling, a Hubbard U or long-range dispersion forces."}, "structure": {"origin_choice": 2, "cell": {"a": 13.01}, "sites": [["K", "16c", 0, 0, 0], ["Hg", "8b", 0.375, 0.375, 0.375], ["C", "32e", 0.2774, 0.2774, 0.2774], ["N", "32e", 0.2255, 0.2255, 0.2255]], "relaxed_in": "PBE", "starting_structure": "a calculated one from the Materials Project", "before_relaxation": {"space_group": "Fd-3m", "origin_choice": 2, "cell": {"a": 13.026}, "sites": [["K", "16c", 0, 0, 0], ["Hg", "8b", 0.375, 0.375, 0.375], ["C", "32e", 0.2771, 0.2771, 0.2771], ["N", "32e", 0.2251, 0.2251, 0.2251]]}}, "values": {"volume_Å3_per_atom": 25.02, "density_g_per_cm3": 2.31, "formation_energy_eV_per_atom": 0.036, "band_gap_eV": 5.87, "least_direct_gap_eV": 5.94, "magnetic_order": "none"}, "notes_on_the_results": {"notes": ["Relaxed K₂Hg(CN)₄: space group Fd-3m, 22 atoms in the primitive cell, 25.02 Å³ per atom, 2.31 g/cm³", "Neighbours: K has 6 N at 2.97 Å [KN₆ octahedron, angles 77 to 103°]. Hg has 4 C at 2.20 Å [HgC₄ tetrahedron]. C has 1 N at 1.17 Å and 1 Hg at 2.20 Å (N–C–Hg 180°). N has 1 C at 1.17 Å and 3 K at 2.97 Å.", "Formation energy: 0.036 eV per atom, from bcc K (space group Im-3m), bcc Hg (space group Im-3m; PBE puts this form 12 meV per atom lower than α-Hg), graphite (space group P6_3/mmc) and N₂ molecules.", "Magnetism: no moments survive from a start with parallel spins.", "Band gap (PBE): 5.87 eV, indirect, from X to Γ. The least direct gap is 5.94 eV, at X."]}, "run_times": {"this_calculation": ["The learned potential PET-MAD, first guess at the structure, which DFT may not use (22 atoms): 12 s on 4 vCPUs (Intel Xeon).", "PBE single point, 2 runs (22 atoms): 8 s (4×4×4 k-mesh) and 9 s (16 k-points, spin-polarised) on 4 vCPUs (AMD EPYC).", "PBE relaxation (22 atoms, 16 k-points, 5 steps): 10 s on 4 vCPUs (AMD EPYC).", "PBE single point with band energies, 3 runs (22 atoms, 16 k-points): from 6 s (bands at 6 k-points) to 13 s (bands at 22 k-points) on 4 vCPUs (AMD EPYC), summing to 29 s.", "Together these used 4.5 vCPU-minutes."]}}